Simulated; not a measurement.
{"formula": "Li2CePN", "space_group": "I4/mcm", "property": "refractive index and optical absorption", "method": {"name": "r²SCAN by independent particles, moved to HSE06's gap, without excitons, local fields, phonons or spin–orbit coupling", "program": "dft", "known_error": "In our tests on 54 crystals with direct gaps over 1.2 eV, it missed the refractive index measured below the gap by 3% on average, while Abbe numbers were about a quarter too high, and absorption near the edge was often only half the measured."}, "notes": ["r²SCAN misplaces the f levels of Ce, so the transitions from or to them are unreliable.", "The onsets share the error of HSE06's gap. In our three tests on gaps that end in an empty f level, HSE06 without spin–orbit coupling lay 0 to 1.1 eV above the measured optical gap."], "values": {"refractive_index_at_long_wavelengths": 3.27, "electronic_permittivity": 10.7, "refractive_index_at_589_nm": 3.66, "refractive_index_at_589_nm_by_polarisation": {"across c": 3.42, "along c": 4.12}, "birefringence_at_long_wavelengths": 0.018, "birefringence_at_589_nm": 0.701, "abbe_number": null, "onset_of_direct_absorption_at_1_per_μm_eV": 1.08, "onset_above_band_gap_eV": 0.31, "onset_of_direct_absorption_at_10_per_μm_eV": 1.71, "direct_absorption_at_589_nm_per_μm": 16, "efficiency_of_an_ideal_solar_cell_0.5_μm_thick_by_direct_absorption_percent": 19.8}, "structure": {"cell": {"a": 5.923, "c": 8.881}, "sites": [["Li", "8h", 0.1667, 0.6667, 0], ["Ce", "4a", 0, 0, 0.25], ["P", "4b", 0, 0.5, 0.25], ["N", "4c", 0, 0, 0]], "relaxed_in": "r²SCAN", "starting_structure": "a calculated one from the Alexandria database"}, "ground_state": {"method": "r²SCAN", "program": "dft", "energy_above_hull_meV_per_atom": 51, "magnetic_order": "none"}, "notes_on_the_results": {"notes": ["Every transition is moved up by 0.28 eV, which makes the least direct gap 0.82 eV, as in HSE06. The band gap in HSE06 is 0.77 eV, and without phonons nothing is absorbed between the two.", "The transition across r²SCAN's least direct gap, at Γ, is forbidden or nearly so: its Kane energy 2|p|²/m is under 0.01 eV. The first transition at that point whose mean Kane energy is 1 eV or more lies 0.26 eV higher.", "Some polarisation reaches 1 per μm at 1.07 eV, and at 1.67 eV all of them do, a spread of 0.60 eV. By axis, it is first reached at 1.07 eV across c and 1.67 eV along c.", "Up to 8 eV, the mean ε₂, smoothed by 0.1 eV, has peaks of 8.6 at 2.8 eV, 14 at 3.5 eV and 8.6 at 6.4 eV.", "Light of 589 nm lies above the direct gap, so the index there is the real part of a complex one, which we haven't tested and which can change fast with the wavelength. The mean index doesn't rise from 656 nm to 486, where it is 3.52 and 3.41, so it has no Abbe number.", "Sunlight (AM1.5G) offers 56.6 mA/cm² above the band gap of 0.77 eV, of which a film 500 nm thick on a mirror, with no reflection at its front, absorbs 45.0 by direct transitions. With only the radiative loss of a perfect absorber with that gap, a film's efficiency would be 19.8%.", "The remaining notes are on the crystal's structure and ground state.", "At its size, the gap in r²SCAN is typically 20 to 40% too narrow, by our tests, and can be under half the real one."]}, "run_times": {"this_property": ["HSE06 single point with band energies (10 atoms, 5×5×5 k-mesh, bands at 6 k-points): 78 s on 16 vCPUs (Intel Xeon).", "HSE06 single point (10 atoms, 5×5×5 k-mesh): 19 s on 16 vCPUs (Intel Xeon).", "r²SCAN single point with independent-particle optics (10 atoms, 200 k-points, 100-point k-mesh for the optics, 85 bands, k·p interpolation between the k-points): 23 s on 4 vCPUs (AMD EPYC).", "r²SCAN single point with independent-particle optics (10 atoms, 200 k-points, 1 k-point for the optics, 38 empty bands): 15 s on 4 vCPUs (Intel Xeon).", "Together these used 28 vCPU-minutes."]}}